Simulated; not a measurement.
{"formula": "Na3Ni2PdO6", "space_group": "C2/m", "property": "relaxed structure and formation energy", "method": {"name": "r²SCAN+U (U = 2.4 eV on Ni)", "program": "dft", "known_error": "On oxides and halides with a U in our tests, it missed measured formation enthalpies by 0.03 eV per atom and volumes by 1% on average. Its competing phases and elements may have used any of our builds. Put on one zero, their energies agreed within 0.13 meV per atom in nine of ten, but about one magnetic run in fifty ended in another state."}, "notes": ["A learned potential took the relaxation's first steps, and DFT finished it. No distortion of lower symmetry was looked for, except any that an order of spins or orbitals brings, so the crystal may be unstable against one.", "The hull is built from a list of measured and predicted phases of these elements, in the same method. Most of those were relaxed by a learned potential and then loosely by DFT, which in a few left the potential's cell as it was.", "The energies of the metals with a U, and of O₂, F₂ and Cl₂, each have a shift that is fitted to measured formation enthalpies.", "The states at the Fermi level are averaged over about 0.1 eV.", "A label such as Na1 counts that element's sites, in the structure's order.", "The formation energy is relative to bcc Na, Ni's fitted energy, fcc Pd (ferromagnetic in r²SCAN, unlike the real metal; the moments lower that metal by about 10 meV per Pd atom) and O₂'s fitted energy.", "Our list of phases has no other structure of this formula, so none was compared.", "r²SCAN+U can choose the wrong magnetic order, or give one to a crystal that really has none."], "caution": "Some of these results are doubtful; see the notes after them.", "values": {"formation_energy_eV_per_atom": -1.333, "energy_above_hull_meV_per_atom": 0, "band_gap_eV": 0.0, "states_at_fermi_level_per_eV_per_atom": 0.22, "unenhanced_sommerfeld_coefficient_mJ_per_K2_per_mol_of_atoms": 0.52, "density_g_per_cm3": 5.2, "volume_Å3_per_atom": 10.35, "magnetic_order": "antiferromagnetic", "kind_of_order_is_decided_in_this_method": false, "net_moment_μB_per_formula_unit": 0.0, "dimensions_of_bonding": 3, "is_polar": false, "nearest_neighbours_Å": {"Ni–O": 2.0, "Pd–O": 2.02, "Na–O": 2.32}, "neighbours": {"Na1": "6 O (4 at 2.33 and 2 at 2.42 Å) [NaO₆ octahedron, angles 80 to 100°]", "Na2": "6 O (4 at 2.32 and 2 at 2.36 Å) [NaO₆ octahedron, angles 79 to 101°]", "Ni": "6 O (2 at 2.00, 2 at 2.02 and 2 at 2.11 Å) [NiO₆ octahedron, angles 82 to 97°]", "Pd": "6 O at 2.02 Å [PdO₆ octahedron, angles 84 to 96°]", "O1": "1 Pd at 2.02 Å, 2 Ni at 2.02 Å and 3 Na (2 at 2.36 and 1 at 2.42 Å)", "O2": "2 Ni at 2.00 and 2.11 Å, 1 Pd at 2.02 Å and 3 Na (2 at 2.32 and 1 at 2.33 Å)"}, "shortest_distances_of_other_pairs_Å": {"Ni–Pd": 2.97, "Na–Na": 2.98, "Ni–Ni": 3.02, "Na–Ni": 3.13, "Na–Pd": 3.14}, "lowest_mixture_of_other_formulas": [{"formula": "Na2NiPdO4", "space_group": "P2/m", "share_of_atoms": 0.667, "formation_energy_eV_per_atom": -1.315, "structure_is_from": "Alexandria"}, {"formula": "NaNiO2", "space_group": "C2/m", "share_of_atoms": 0.333, "formation_energy_eV_per_atom": -1.359, "structure_is_from": "the Materials Project"}], "energy_above_that_mixture_meV_per_atom": -3}, "structure": {"cell": {"a": 5.291, "b": 8.979, "c": 5.536, "beta": 109.23}, "sites": [["Na", "2a", 0, 0, 0], ["Na", "4g", 0, 0.3318, 0], ["Ni", "4h", 0, 0.1691, 0.5], ["Pd", "2d", 0, 0.5, 0.5], ["O", "4i", 0.2341, 0, 0.6919], ["O", "8j", 0.227, 0.3332, 0.7051]], "relaxed_in": "r²SCAN+U (U = 2.4 eV on Ni)", "before_relaxation": {"source": "a calculated one from the Alexandria database", "space_group": "C2/m", "cell": {"a": 5.324, "b": 9.212, "c": 5.591, "beta": 108.58}, "sites": [["Na", "2a", 0, 0, 0], ["Na", "4g", 0, 0.3316, 0], ["Ni", "4h", 0, 0.1668, 0.5], ["Pd", "2d", 0, 0.5, 0.5], ["O", "4i", 0.2395, 0, 0.7007], ["O", "8j", 0.2308, 0.336, 0.7021]]}}, "notes_on_the_results": {"notes": ["Through its 6 O, each Na shares edges with 6 Na, 4 Ni and 2 Pd, and corners with 4 Ni and 2 Pd. Through its 6 O, Ni shares edges with 6 Na, 3 Ni and 3 Pd, and corners with 6 Na. Through its 6 O, Pd shares edges with 6 Na and 6 Ni, and corners with 6 Na.", "The relaxed crystal is itself among the listed phases, one from Alexandria.", "The magnetic order is undecided, since the lowest states are too close to rank with confidence.", "Occupations of the d shells' natural orbitals, out of 1 for each spin, with U = 2.4 eV on Ni: Ni, majority 1.00 × 3, 0.99, 0.86 and minority 1.00, 0.99 × 2, 0.21, 0.18.", "The electrons with a U may settle in several states, and this is the lowest that a search found in this cell.", "Its Fermi level lies about 0.4 eV below a gap of about 1.4 eV, with 2 holes between them for every 24 atoms.", "The crystal comes out as a metal with its U, which suits insulators: a U favours moments, and an order of charges or orbitals that would open a gap can be missed."]}, "run_times": {"relaxation_and_ground_state": ["The learned potential PET-OMat, first guess at the structure, which DFT may not use (12 atoms): 6 s on 4 vCPUs (AMD EPYC).", "r²SCAN+U single point, 12 runs: from 8 s (12 atoms, 180 k-points, light settings) to 46 s (12 atoms, 180 k-points, spin-polarised, light settings) on 4 vCPUs (Intel Xeon), summing to 4.0 min.", "r²SCAN+U single point, 15 runs (spin-polarised): from 8 s (24 atoms, 80 k-points, light settings) to 81 s (48 atoms, 80 k-points, light settings) on 16 vCPUs (Intel Xeon), summing to 6.4 min.", "r²SCAN+U search for the lowest filling of the orbitals, 2 runs (spin-polarised, light settings): 10 s (12 atoms, 3×3×3 k-mesh) and 44 s (24 atoms, 12 k-points) on 4 vCPUs (Intel Xeon).", "r²SCAN+U relaxation (12 atoms, 288 k-points, spin-polarised, 9 steps): 30 s on 16 vCPUs (Intel Xeon).", "r²SCAN+U single point with band energies (24 atoms, 400 k-points, bands at 309 k-points, spin-polarised): 93 s on 16 vCPUs (Intel Xeon).", "Together these used 2.6 vCPU-hours."]}}